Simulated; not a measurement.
{"formula": "ScHfSb2", "space_group": "R-3m", "property": "plasma frequency and Fermi velocity", "method": {"name": "r²SCAN", "program": "The DFT code and BoltzTraP2 26.3.1", "known_error": "In our tests on 28 metals, its plasma frequencies missed the measured ones by 13% in the median and were mostly too high, most of all in the magnets Fe and FeSn, at 1.7 and 2.6 times the measured."}, "notes": ["BoltzTraP2 interpolated the bands from 213 irreducible k-points. The sums over the Fermi surface are at 300 K, without spin–orbit coupling. The plasma frequency is Drude's, unscreened. All electrons are taken to have one mean free path λ, which isn't calculated. Correlations that make electrons heavier are left out."], "structure": {"cell": {"a": 4.111, "c": 20.312}, "sites": [["Sc", "3a", 0, 0, 0], ["Hf", "3b", 0, 0, 0.5], ["Sb", "6c", 0, 0, 0.2494]], "relaxed_in": "r²SCAN", "starting_structure": "a calculated one from the Alexandria database"}, "values": {"plasma_frequency_eV": 4.34, "rms_fermi_velocity_1e5_m_per_s": 5.96, "resistivity_times_mean_free_path_1e-16_ohm_m2": 16.4, "lowest_plasma_frequency_eV": 4.0, "highest_plasma_frequency_eV": 4.5, "resistivity_times_mean_free_path_along_best_axis_1e-16_ohm_m2": 15.2, "resistivity_times_mean_free_path_along_worst_axis_1e-16_ohm_m2": 19.4}, "ground_state": {"method": "r²SCAN", "program": "dft", "energy_above_hull_meV_per_atom": 68, "magnetic_order": "none"}, "notes_on_the_results": {"notes": ["The plasma frequency is 4.50 eV in the ab plane and 4.00 along c, with a root mean square of 4.34. On their own k-mesh, these sums have 0.50 states per eV and atom at the Fermi level.", "The resistivity times λ is 15.2 × 10⁻¹⁶ Ω m² in the ab plane and 19.4 along c, with a harmonic mean of 16.4."]}, "run_times": {"this_property": ["r²SCAN single point with band energies, 3 runs (4 atoms, 500 k-points): from 10 s (bands at 213 k-points) to 14 s (bands at 98 k-points) on 4 vCPUs (AMD EPYC), summing to 37 s.", "BoltzTraP2, band interpolation and Boltzmann transport, 2 runs (4 atoms, 8 bands): 7 s (213 irreducible k-points) and 10 s (98 irreducible k-points) on 4 vCPUs (AMD EPYC).", "Together these used 3.6 vCPU-minutes."]}}